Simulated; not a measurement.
{"formula": "CoV5O12", "space_group": "P1", "property": "magnetic ground state among collinear orders", "method": {"name": "r²SCAN+U (U = 2.3 eV on Co and 1 eV on V)", "program": "dft", "known_error": "On oxides and halides with a U in our tests, it told rightly whether a magnet has a net moment or is an antiferromagnet in 158 of 184, missed measured ordered moments by 0.3 μB on average, and gave an order to 10 of 11 that really have none. Its competing phases and elements may have used any of our builds. Put on one zero, their energies agreed within 0.13 meV per atom in nine of ten, but about one magnetic run in fifty ended in another state."}, "notes": ["The moments are spins alone, and a site's is that within a sphere whose radius is about 0.4 of its atom's shortest bond.", "A label such as V3 counts that element's sites, in the structure's order.", "In our tests on oxides, the gap in r²SCAN with a U missed measured ones by 0.5 eV on average, and was about as often too wide as too narrow.", "With a U, an order of the d orbitals can distort a crystal far more than it really does."], "caution": "Some of these results are doubtful; see the notes after them.", "structure": {"cell": {"a": 5.761, "b": 6.696, "c": 6.713, "alpha": 83.94, "beta": 74.88, "gamma": 74.65}, "sites": [["Co", "1a", 0, 0, 0], ["V", "1a", 0.0046, 0.8864, 0.5236], ["V", "1a", 0.4861, 0.2945, 0.301], ["V", "1a", 0.4972, 0.1735, 0.8275], ["V", "1a", 0.5096, 0.7012, 0.7016], ["V", "1a", 0.9885, 0.4756, 0.1194], ["O", "1a", 0.0149, 0.0087, 0.2964], ["O", "1a", 0.1165, 0.2787, 0.9525], ["O", "1a", 0.187, 0.4415, 0.2877], ["O", "1a", 0.3048, 0.7456, 0.5363], ["O", "1a", 0.3932, 0.8936, 0.875], ["O", "1a", 0.4733, 0.182, 0.5352], ["O", "1a", 0.5223, 0.4655, 0.8118], ["O", "1a", 0.6001, 0.1234, 0.1072], ["O", "1a", 0.6888, 0.4606, 0.2585], ["O", "1a", 0.8085, 0.7161, 0.5571], ["O", "1a", 0.8801, 0.0504, 0.7229], ["O", "1a", 0.9741, 0.7047, 0.0002]], "relaxed_in": "r²SCAN+U (U = 2.3 eV on Co and 1 eV on V)", "starting_structure": "a calculated one from the Alexandria database"}, "values": {"magnetic_order": "ferromagnetic", "kind_of_order_is_decided_in_this_method": true, "net_moment_μB_per_formula_unit": 6.0, "magnetisation_T": 0.29, "site_moments_μB": {"Co": 2.58, "V3": 1.81, "V2": 0.23, "V4": 0.25, "V5": 0.13, "V1": 0.13, "O6": -0.06, "O7": -0.07}, "list_of_orders": [{"order": "parallel spins", "energy_meV_per_magnetic_atom": 0}, {"order": "spins opposed in none of the Co–V3 pairs at 3.26 Å, all at 3.28 Å, none at 5.60 Å and all at 5.64 Å", "energy_meV_per_magnetic_atom": 3.6}, {"order": "spins opposed in all of the Co–V3 pairs at 3.26 Å, all at 3.28 Å, all at 5.60 Å and all at 5.64 Å", "energy_meV_per_magnetic_atom": 4.1}, {"order": "spins opposed in all of the Co–V3 pairs at 3.26 Å, none at 3.28 Å, all at 5.60 Å and none at 5.64 Å", "energy_meV_per_magnetic_atom": 6.5}]}, "ground_state": {"method": "r²SCAN+U", "program": "dft", "energy_above_hull_meV_per_atom": 43}, "notes_on_the_results": {"notes": ["By their coarse meshes of k-points, the list's energies can be several meV off.", "The crystal's structure is within 0.1 Å of space group C2.", "The crystal's relaxation began in space group C2 with 18 atoms in the primitive cell, and didn't keep that symmetry.", "The pairs that O bridges at over 140° are V–O–V at 3.56 Å (153 to 154°).", "This is the lowest state found from 17 collinear starts. The list's distances and energies, per magnetic atom, are from rougher runs with fewer k-points, on the structure relaxed from parallel spins. With the full k-points, and relaxed only where that promised a gain, the best other state lies 3.6 meV per magnetic atom higher. The list leaves out further states, from +6.5 up. The atoms that count as magnetic here are all of the Co and 1/5 of the V.", "The electrons with a U may settle in several states, and this is the lowest that a search found in this cell. The orbitals with a U have less symmetry than the starting structure, and the atoms were free to follow."]}}